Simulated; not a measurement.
{"formula": "PbVO3Cl", "space_group": "Pnma", "property": "relaxed structure and ground state", "method": {"name": "B3LYP", "program": "dft", "in_general": "The crystal is relaxed with density functional theory in a plane-wave PAW code, using B3LYP, a hybrid functional that was fitted to molecules, with a fifth of exact exchange, with spin. DFT starts from a learned potential's guess (PET-MAD or PET-OMat) where that lies near the starting structure, and from the starting structure too where the guess goes far. A few collinear magnetic orders are tried wherever a moment survives, and the relaxation keeps the starting symmetry unless such an order lowers it. All this is at 0 K, for perfectly ordered crystals, without zero-point energy, spin–orbit coupling, a Hubbard U or long-range dispersion forces. Here r²SCAN relaxes each crystal first and searches its magnetic orders. B3LYP then relaxes it again on a coarser k-mesh, and its energy is corrected to the usual mesh by the change that r²SCAN shows between the two. In HSE06, where we tested it, that leaves an error of about 2 meV per atom in an insulator, and up to 20 in a metal. Where both functionals give a crystal no moments and a gap of over 0.15 eV, and r²SCAN shows that the coarser mesh displaces its structure, that is corrected in the same way.", "caveats": ["Spin–orbit coupling, which is left out, may narrow this gap. In our tests on 186 insulators with lead, pooled over methods from PBE and r²SCAN to hybrids and G₀W₀, it took 0.3 eV off the gap in the median, and up to 1.4."]}, "caution": "Some of these results are doubtful; see the notes after them.", "values": {"volume_Å3_per_atom": 19.07, "density_g_per_cm3": 4.96, "band_gap_eV": 3.87, "least_direct_gap_eV": 3.91, "magnetic_order": "none"}, "structure": {"cell": {"a": 10.961, "b": 5.299, "c": 7.879}, "sites": [["Pb", "4c", 0.1387, 0.25, 0.141], ["V", "4c", 0.0289, 0.25, 0.5629], ["O", "4c", 0.1383, 0.25, 0.6943], ["O", "8d", 0.0711, 0.0103, 0.384], ["Cl", "4c", 0.3947, 0.25, 0.4516]], "relaxed_in": "B3LYP", "starting_structure": "a measured one from the Crystallography Open Database", "before_relaxation": {"space_group": "Pnma", "cell": {"a": 10.022, "b": 5.287, "c": 7.171}, "sites": [["Pb", "4c", 0.1701, 0.25, 0.1154], ["V", "4c", 0.0274, 0.25, 0.5681], ["O", "4c", 0.1401, 0.25, 0.7284], ["O", "8d", 0.0892, 0.0084, 0.3867], ["Cl", "4c", 0.3951, 0.25, 0.447]]}}, "measured": ["Measured at 153 K: a = 10.022 Å, b = 5.287 Å and c = 7.171 Å (Sahin and Emirdag-Eanes, Zeitschrift für Kristallographie - New Crystal Structures 222, 159, 2007; COD 8102966). The relaxed volume is 20.4% larger. In the measured cell, the relaxed fractional coordinates put the farthest atom 0.36 Å from its measured place."], "notes_on_the_results": {"notes": ["Relaxed PbVO₃Cl: space group Pnma, 24 atoms in the primitive cell, 19.07 Å³ per atom, 4.96 g/cm³", "Neighbours: Pb has 2 O at 2.41 Å (63° apart) and 3 Cl (1 at 2.77 and 2 at 3.06 Å). V has 5 O (1 at 1.58, 2 at 1.81 and 2 at 1.95 Å) [VO₅ square pyramid]. O1 has 1 V at 1.58 Å. O2 has 2 V at 1.81 and 1.95 Å (101° apart) and 1 Pb at 2.41 Å. Cl has 3 Pb (1 at 2.77 and 2 at 3.06 Å). The shortest V–V distance is 2.90 Å and Pb–V 3.54 Å.", "The strongest bonds, judged by their lengths, form layers, and the shortest contact between those is O–Cl at 3.40 Å.", "DFT ends in this structure both from the starting structure and from a learned potential's guess. Those two relaxations were in r²SCAN, from whose result B3LYP went on.", "Formation energy: −2.082 eV per atom, from fcc Pb (space group Fm-3m), bcc V (space group Im-3m), O₂ molecules and Cl₂ molecules.", "Magnetism: no moments.", "r²SCAN had relaxed the crystal to 16.10 Å³ per atom.", "Band gap (B3LYP): 3.87 eV, indirect, from Γ to the zone-boundary point k = (0.5, 0, 0.5). The least direct gap is 3.91 eV, at Γ. Spin–orbit coupling, which is left out, may narrow this gap. In our tests on 186 insulators with lead, pooled over methods from PBE and r²SCAN to hybrids and G₀W₀, it took 0.3 eV off the gap in the median, and up to 1.4. On this structure r²SCAN's gap is 2.66 eV, from a point near k = (0, 0.41, 0.4) to the zone-boundary point k = (0.5, 0, 0.5), and its least direct gap is 2.69 eV. Here k is in the reciprocal axes of the conventional cell."], "on_the_method": {"caveats": ["Its layers, chains or molecules are all but unbound in this functional, so its volume probably depends on where the relaxation stopped."]}}, "run_times": {"this_calculation": ["The learned potential PET-OMat, first guess at the structure, which DFT may not use (24 atoms): 11 s on 4 vCPUs (AMD EPYC).", "r²SCAN single point, 3 runs (24 atoms): from 11 s (18 k-points) to 20 s (36 k-points, spin-polarised) on 4 vCPUs (AMD EPYC), summing to 51 s.", "r²SCAN single point (24 atoms, 96 k-points): 8 s on 16 vCPUs (AMD EPYC).", "r²SCAN relaxation, 2 runs (24 atoms): 12 s (108 k-points, 2 steps) and 34 s (36 k-points, 9 steps) on 16 vCPUs.", "r²SCAN relaxation, 2 runs (24 atoms, 16 k-points): 11 s (3 steps) and 15 s (5 steps) on 4 vCPUs (AMD EPYC).", "B3LYP relaxation, 2 runs (24 atoms, 18 k-points): 38 s (2 steps) and 85 s (10 steps) on 16 vCPUs (AMD EPYC).", "r²SCAN single point with band energies, 2 runs (24 atoms, 24 k-points): 6 s (bands at 22 k-points) and 10 s (bands at 58 k-points) on 16 vCPUs (AMD EPYC).", "r²SCAN single point with band energies (24 atoms, 24 k-points, bands at 10 k-points): 13 s on 4 vCPUs (AMD EPYC).", "B3LYP single point with band energies (24 atoms, 45 k-points, bands at 2 k-points): 36 s on 32 vCPUs (AMD EPYC).", "Together these used 77 vCPU-minutes."]}}